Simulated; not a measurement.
{"formula": "LaSc2Pd4Al", "space_group": "R-3m", "property": "plasma frequency and Fermi velocity", "method": {"name": "r²SCAN", "program": "The DFT code and BoltzTraP2 26.3.1", "known_error": "In our tests on 28 metals, its plasma frequencies missed the measured ones by 13% in the median and were mostly too high, most of all in the magnets Fe and FeSn, at 1.7 and 2.6 times the measured."}, "notes": ["BoltzTraP2 interpolated the bands from 2891 irreducible k-points. The sums over the Fermi surface are at 300 K, without spin–orbit coupling. The plasma frequency is Drude's, unscreened. All electrons are taken to have one mean free path λ, which isn't calculated. Correlations that make electrons heavier are left out."], "structure": {"cell": {"a": 4.542, "c": 26.075}, "sites": [["La", "3a", 0, 0, 0], ["Sc", "6c", 0, 0, 0.2361], ["Pd", "6c", 0, 0, 0.1338], ["Pd", "6c", 0, 0, 0.4024], ["Al", "3b", 0, 0, 0.5]], "relaxed_in": "r²SCAN", "starting_structure": "a calculated one from the Alexandria database"}, "values": {"plasma_frequency_eV": 2.78, "rms_fermi_velocity_1e5_m_per_s": 3.03, "resistivity_times_mean_free_path_1e-16_ohm_m2": 21.4, "lowest_plasma_frequency_eV": 2.73, "highest_plasma_frequency_eV": 2.87, "resistivity_times_mean_free_path_along_best_axis_1e-16_ohm_m2": 20.7, "resistivity_times_mean_free_path_along_worst_axis_1e-16_ohm_m2": 21.8}, "ground_state": {"method": "r²SCAN", "program": "dft", "energy_above_hull_meV_per_atom": 56, "magnetic_order": "none"}, "notes_on_the_results": {"notes": ["The plasma frequency is 2.73 eV in the ab plane and 2.87 along c, with a root mean square of 2.78. On their own k-mesh, these sums have 0.63 states per eV and atom at the Fermi level.", "The resistivity times λ is 21.8 × 10⁻¹⁶ Ω m² in the ab plane and 20.7 along c, with a harmonic mean of 21.4."]}, "run_times": {"this_property": ["r²SCAN single point with band energies (8 atoms, 338 k-points, bands at 58 k-points): 16 s on 4 vCPUs (AMD EPYC).", "r²SCAN single point with band energies, 9 runs (8 atoms, 338 k-points): from 8 s (bands at 144 k-points) to 34 s (bands at 1,446 k-points) on 16 vCPUs (AMD EPYC), summing to 2.9 min.", "BoltzTraP2, band interpolation and Boltzmann transport, 5 runs (8 atoms, 5 bands): from 4 s (58 irreducible k-points) to 71 s (2,891 irreducible k-points) on 4 vCPUs (AMD EPYC), summing to 96 s.", "Together these used 54 vCPU-minutes."]}}